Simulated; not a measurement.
{"material": "amorphous SiO₂/largely crystalline HfO₂ with an oxide layer of 75% Be and 25% Li", "family": "dipole layers between amorphous silica and largely crystalline hafnia", "design": {"dopant": "Li", "codopant": "Be", "share": 75}, "added_cations_1e14_per_cm2": {"Be": 5.44, "Li": 1.81}, "method": "Learned potentials made this structure. NEP89 quenched the two films, and PET-MAD relaxed them, and then, with every mass set to 25 u, melted the middle of the stack at 5000 K, held it at 3200 K for 4.5 ps, cooled it to 1400 K in 9 ps and then to 100 K, and relaxed it. r²SCAN at 500 eV (PAW, Γ point, dipole correction) then relaxed it for up to 12 steps, towards 0.12 eV/Å. Atoms tagged 0 stayed where the potentials put them, and those tagged 2 moved as one body. The undoped stacks' and crystalline oxides' values were calculated beforehand in the DFT code, with the same PAW files. A threshold shift is the vacuum step of a blank, which is the same stack with a layer of HfO₂, less this stack's.", "check_against_measurements": "This method missed its check: for six elements, differences between mean shifts were 0.32 V off, where 0.25 was allowed and predicting no change gives 0.44. That supports a large change's direction, and not its size. The other quantities are unchecked. No measured shift was compared for Be. No measured shift was compared for Li.", "limits": "There is no silicon channel, gate metal or fixed charge, and the layer was put at the interface by hand. The potentials have no explicit long-range electrostatics. PET-MAD's energies favour large dipoles more than r²SCAN's do, so it probably exaggerates differences between layers. The slab's free faces can set its gap. The melt's height is fixed by an assumed volume for each oxide, which the added thickness mostly repeats.", "note": "This is one small glass. Its step scatters from glass to glass by 0.6 to 1.2 V, depending on the layer, so only the mean of many is a prediction. A state's shares are as the DFT code divides it among the atoms, and another division would give other shares.", "zero_of_the_shifts": "The blank only adds HfO₂ to HfO₂, which should shift nothing, yet its vacuum step lies 0.26 ± 0.05 V from that of the stack with no layer, for an unknown cause. So the zero of these shifts is unsure by about that much, and those from the blank were mostly more negative than the measured ones. This layer's mean shift is negative from the blank and positive from the stack with no layer, so the calculation doesn't show which way it moves a threshold.", "threshold_shift_of_all_cells_V": {"mean": -0.21, "standard_error": 0.079, "cells": 128, "mean_from_the_stack_with_no_layer": 0.055}, "r2SCAN": {"vacuum_step_hafnia_less_silica_eV": 0.168, "slab_gap_eV": 3.83, "highest_filled_state_shares": {"O": 0.95, "Si": 0.0, "Hf": 0.05, "Be": 0.0, "Li": 0.0}, "lowest_empty_state_shares": {"O": 0.63, "Si": 0.36, "Hf": 0.01, "Be": 0.0, "Li": 0.0}, "threshold_shift_V": -1.727, "largest_force_left_eV_per_angstrom": 0.111, "dopants": {"Be": {"effective_coordination_number": 3.24, "oxygen_bond_angstrom": 1.588, "share_of_its_oxygens_on_Si": 0.29, "share_of_its_oxygens_on_Hf": 0.76}, "Li": {"effective_coordination_number": 3.77, "oxygen_bond_angstrom": 2.048, "share_of_its_oxygens_on_Si": 0.0, "share_of_its_oxygens_on_Hf": 1.0}}, "Si_O_Si_bridges": 43, "oxygens_on_one_Si": 9, "O_O_bonds": 0}, "structure_from_the_learned_potentials": {"cell_angstrom": [10.5, 10.5, 28.0], "elements": "O O Si O O O O Si Si O O Si O O O Si O O Si Si Si O O Si O O O Si O O Si Si O O O O O Si Si O O O Si Si O O Si O O Si O O O O O O O O O Si O Si Si O O O O Si Si O O Si O Hf O Hf O Hf Hf O O Hf Hf O O O O Hf O O O O O O O Hf O Hf O Hf O Hf O O Hf O O Hf O O O Hf O Hf O O O O O Hf O O O Hf O O O O Hf Hf O Hf Hf Hf O O O Hf O O O O O Hf Be Be Be Be Li Be O Be O O Li O O O O", "tags": "011101000101001110010010000011001100010010101110111010100001101011110111112211121121222211222112111112122111222222221111121112121221121222211222111111111111111", "positions_angstrom": [[2.293, 9.936, 7.408], [7.951, 0.756, 10.284], [5.197, 7.5, 12.295], [2.592, 5.539, 10.842], [10.026, 10.475, 7.613], [10.214, 3.528, 13.977], [7.614, 9.796, 6.304], [3.198, 8.731, 6.813], [0.568, 2.601, 8.881], [3.016, 4.889, 14.647], [9.346, 1.275, 5.516], [4.759, 10.406, 12.307], [1.461, 1.271, 8.888], [9.196, 4.045, 5.647], [4.451, 3.501, 13.086], [6.535, 6.115, 10.014], [3.55, 0.988, 12.312], [6.15, 9.936, 8.46], [1.002, 10.329, 8.307], [7.681, 4.703, 11.557], [3.392, 6.002, 7.689], [3.493, 7.612, 7.966], [3.55, 8.167, 15.218], [0.441, 7.893, 6.013], [5.853, 1.203, 6.498], [0.282, 7.858, 7.655], [1.754, 5.787, 7.756], [6.083, 5.442, 6.955], [8.137, 5.84, 10.423], [5.556, 0.229, 10.937], [0.398, 6.431, 8.465], [9.341, 2.633, 6.436], [6.271, 7.714, 13.517], [3.592, 3.039, 10.673], [2.081, 8.043, 5.741], [0.166, 2.857, 7.339], [4.703, 9.292, 6.332], [2.917, 4.247, 9.894], [6.062, 10.117, 6.843], [10.09, 9.16, 5.432], [1.938, 2.97, 12.83], [6.029, 2.026, 8.959], [4.41, 5.001, 13.824], [9.2, 10.286, 6.208], [0.925, 9.437, 9.677], [1.429, 3.83, 9.438], [0.467, 8.648, 10.959], [9.614, 5.577, 7.869], [8.055, 3.162, 11.515], [3.406, 2.585, 12.223], [9.731, 2.548, 9.721], [6.267, 6.156, 8.398], [4.306, 6.22, 12.73], [4.55, 5.86, 6.488], [9.779, 9.148, 11.827], [10.116, 6.56, 5.501], [7.469, 5.895, 6.182], [5.995, 3.833, 6.959], [8.076, 2.392, 7.416], [6.437, 0.586, 9.658], [4.276, 8.842, 12.196], [9.087, 5.544, 6.293], [8.914, 1.91, 10.941], [3.85, 4.76, 8.659], [1.592, 7.848, 11.822], [0.348, 5.536, 12.398], [5.864, 7.373, 10.786], [1.323, 6.298, 11.418], [6.465, 2.39, 7.441], [6.117, 4.847, 11.036], [0.373, 6.814, 10.063], [9.869, 5.023, 13.612], [6.408, 4.57, 18.942], [7.981, 0.934, 18.46], [4.608, 0.502, 20.559], [8.1, 1.764, 22.138], [8.19, 0.837, 14.284], [9.834, 8.952, 16.897], [2.71, 3.588, 17.051], [6.346, 2.915, 22.567], [2.843, 4.56, 18.922], [4.607, 0.549, 18.434], [9.846, 4.35, 21.035], [4.535, 4.33, 16.982], [4.608, 5.752, 20.553], [9.853, 0.473, 22.512], [1.097, 0.507, 20.554], [4.602, 7.011, 22.135], [9.57, 4.701, 18.814], [0.788, 2.155, 16.861], [9.856, 8.165, 22.565], [8.104, 8.48, 20.751], [4.605, 8.479, 20.746], [6.495, 9.73, 18.8], [0.925, 4.753, 16.709], [4.601, 1.764, 22.138], [9.832, 6.035, 14.876], [4.616, 5.693, 18.463], [6.156, 1.774, 18.296], [7.362, 6.369, 15.001], [9.986, 9.917, 18.832], [1.098, 1.765, 22.136], [3.257, 7.09, 18.031], [1.097, 3.231, 20.745], [1.1, 7.015, 22.131], [4.502, 9.939, 16.762], [5.808, 5.246, 14.626], [9.769, 3.463, 17.264], [6.357, 0.474, 22.509], [4.6, 3.226, 20.743], [2.85, 5.722, 22.497], [9.853, 9.602, 21.038], [8.096, 5.757, 20.554], [2.849, 4.345, 21.032], [8.098, 3.23, 20.747], [1.092, 5.755, 20.551], [8.15, 2.418, 16.672], [3.021, 1.845, 18.152], [8.334, 10.445, 16.769], [9.656, 10.346, 13.604], [2.785, 9.833, 18.859], [2.85, 8.162, 22.563], [2.638, 2.425, 15.325], [5.276, 9.034, 15.082], [9.759, 2.009, 18.741], [6.351, 5.722, 22.511], [6.145, 7.066, 18.424], [6.35, 8.164, 22.568], [2.681, 8.604, 16.965], [6.356, 9.597, 21.04], [8.108, 0.507, 20.556], [1.064, 0.782, 18.45], [7.897, 5.938, 18.483], [6.349, 4.349, 21.037], [5.484, 10.488, 13.734], [9.848, 2.916, 22.565], [2.85, 0.473, 22.505], [8.102, 7.012, 22.139], [2.849, 2.914, 22.563], [8.266, 5.257, 13.04], [9.625, 8.906, 14.931], [1.103, 8.482, 20.741], [9.847, 5.723, 22.507], [2.854, 9.598, 21.038], [8.163, 1.148, 15.742], [6.879, 8.353, 17.905], [0.464, 6.109, 16.071], [2.448, 3.5, 14.265], [1.541, 6.042, 18.663], [0.413, 2.295, 13.216], [8.493, 7.798, 17.886], [1.384, 1.52, 15.514], [9.959, 1.458, 12.081], [7.938, 5.243, 16.575], [6.317, 3.428, 17.309], [0.818, 7.456, 16.784], [1.171, 10.093, 16.774], [0.624, 1.036, 14.264], [6.687, 7.957, 16.058]]}, "structure_after_r2SCAN": {"cell_angstrom": [10.5, 10.5, 28.0], "elements": "O O Si O O O O Si Si O O Si O O O Si O O Si Si Si O O Si O O O Si O O Si Si O O O O O Si Si O O O Si Si O O Si O O Si O O O O O O O O O Si O Si Si O O O O Si Si O O Si O Hf O Hf O Hf Hf O O Hf Hf O O O O Hf O O O O O O O Hf O Hf O Hf O Hf O O Hf O O Hf O O O Hf O Hf O O O O O Hf O O O Hf O O O O Hf Hf O Hf Hf Hf O O O Hf O O O O O Hf Be Be Be Be Li Be O Be O O Li O O O O", "tags": "011101000101001110010010000011001100010010101110111010100001101011110111112211121121222211222112111112122111222222221111121112121221121222211222111111111111111", "positions_angstrom": [[2.293, 9.936, 7.408], [7.999, 0.644, 10.092], [5.22, 7.42, 12.176], [2.518, 5.478, 10.847], [10.026, 10.475, 7.613], [10.142, 3.339, 13.792], [7.614, 9.796, 6.304], [3.198, 8.731, 6.813], [0.568, 2.601, 8.881], [2.756, 4.878, 14.199], [9.346, 1.275, 5.516], [4.713, 10.318, 12.245], [1.461, 1.271, 8.888], [9.196, 4.045, 5.647], [4.363, 3.378, 12.936], [6.578, 6.018, 9.982], [3.476, 0.855, 12.136], [6.15, 9.936, 8.46], [1.002, 10.329, 8.307], [7.591, 4.485, 11.46], [3.392, 6.002, 7.689], [3.493, 7.612, 7.966], [3.298, 7.913, 15.05], [0.441, 7.893, 6.013], [5.853, 1.203, 6.498], [0.282, 7.858, 7.655], [1.754, 5.787, 7.756], [6.083, 5.442, 6.955], [8.149, 5.604, 10.348], [5.651, 0.228, 10.984], [0.398, 6.431, 8.465], [9.341, 2.633, 6.436], [6.219, 7.61, 13.445], [3.537, 2.942, 10.55], [2.081, 8.043, 5.741], [0.166, 2.857, 7.339], [4.703, 9.292, 6.332], [2.895, 4.222, 9.872], [6.062, 10.117, 6.843], [10.09, 9.16, 5.432], [1.811, 2.796, 12.614], [6.029, 2.026, 8.959], [4.254, 4.906, 13.606], [9.2, 10.286, 6.208], [0.947, 9.406, 9.661], [1.407, 3.855, 9.38], [0.42, 8.527, 10.866], [9.614, 5.577, 7.869], [7.912, 2.934, 11.428], [3.316, 2.452, 12.092], [9.725, 2.578, 9.715], [6.267, 6.156, 8.398], [4.322, 6.125, 12.502], [4.55, 5.86, 6.488], [9.657, 8.965, 11.661], [10.116, 6.56, 5.501], [7.469, 5.895, 6.182], [5.995, 3.833, 6.959], [8.076, 2.392, 7.416], [6.435, 0.569, 9.641], [4.288, 8.75, 12.019], [9.087, 5.544, 6.293], [8.887, 1.787, 10.83], [3.85, 4.76, 8.659], [1.522, 7.789, 11.835], [0.206, 5.45, 12.33], [6.005, 7.316, 10.736], [1.273, 6.229, 11.476], [6.465, 2.39, 7.441], [6.055, 4.732, 10.914], [0.343, 6.812, 10.056], [9.723, 4.835, 13.505], [6.093, 4.271, 18.747], [7.685, 0.626, 18.28], [4.291, 0.21, 20.388], [7.783, 1.472, 21.966], [8.056, 0.626, 14.069], [9.544, 8.665, 16.742], [2.395, 3.298, 16.998], [6.029, 2.623, 22.395], [2.541, 4.308, 18.774], [4.316, 0.274, 18.296], [9.529, 4.058, 20.864], [4.181, 4.087, 16.779], [4.29, 5.46, 20.382], [9.536, 0.181, 22.341], [0.779, 0.215, 20.383], [4.285, 6.719, 21.964], [9.26, 4.393, 18.655], [0.522, 1.88, 16.687], [9.538, 7.873, 22.394], [7.786, 8.188, 20.58], [4.287, 8.187, 20.575], [6.199, 9.435, 18.617], [0.646, 4.478, 16.582], [4.283, 1.472, 21.967], [9.625, 5.804, 14.787], [4.324, 5.423, 18.296], [5.86, 1.483, 18.105], [7.178, 6.198, 14.916], [9.638, 9.637, 18.66], [0.78, 1.473, 21.965], [2.978, 6.83, 17.87], [0.78, 2.939, 20.574], [0.782, 6.723, 21.96], [4.188, 9.692, 16.614], [5.594, 5.135, 14.505], [9.464, 3.179, 17.099], [6.039, 0.182, 22.338], [4.282, 2.934, 20.572], [2.532, 5.43, 22.326], [9.535, 9.31, 20.867], [7.778, 5.465, 20.383], [2.531, 4.053, 20.861], [7.78, 2.938, 20.576], [0.774, 5.463, 20.38], [7.87, 2.138, 16.459], [2.715, 1.55, 18.026], [8.042, 10.159, 16.561], [9.521, 10.106, 13.46], [2.482, 9.541, 18.69], [2.533, 7.87, 22.392], [2.346, 2.413, 15.122], [5.004, 8.812, 14.991], [9.457, 1.714, 18.547], [6.033, 5.43, 22.34], [5.856, 6.774, 18.282], [6.033, 7.872, 22.397], [2.392, 8.334, 16.809], [6.038, 9.305, 20.869], [7.791, 0.215, 20.385], [0.752, 0.481, 18.284], [7.595, 5.633, 18.334], [6.031, 4.057, 20.866], [5.272, 10.358, 13.742], [9.53, 2.624, 22.394], [2.533, 0.181, 22.334], [7.784, 6.72, 21.968], [2.532, 2.622, 22.392], [8.126, 5.031, 12.94], [9.375, 8.636, 14.746], [0.785, 8.19, 20.57], [9.529, 5.431, 22.336], [2.536, 9.306, 20.867], [7.904, 0.866, 15.544], [6.582, 8.05, 17.733], [0.215, 5.84, 15.98], [2.166, 3.472, 14.047], [1.239, 5.805, 18.512], [0.323, 2.066, 13.038], [8.215, 7.478, 17.71], [1.151, 1.453, 15.305], [9.914, 1.258, 11.929], [7.703, 4.956, 16.412], [5.986, 3.144, 17.085], [0.542, 7.175, 16.68], [0.851, 9.772, 16.651], [0.499, 0.807, 14.095], [6.389, 7.733, 15.988]]}, "run_times": ["melt and quench of 2 cells with the learned potential PET-MAD, 64 runs (159 atoms): 2,230 to 5,603 s each on 4 vCPUs (AMD EPYC, Intel Xeon).", "r²SCAN relaxation, 128 runs (159 atoms): 107 to 1,411 s each on 16 vCPUs (AMD EPYC, Intel Xeon).", "HSE06 single point, 4 runs (159 atoms): 487 to 757 s each on 16 vCPUs (AMD EPYC, Intel Xeon)."]}